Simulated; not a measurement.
{"formula": "Ti2Sn", "space_group": "Cmcm", "property": "magnetic ground state among collinear orders", "method": {"name": "r²SCAN", "program": "dft", "known_error": "On metals with no moment on V to Ni or in an f shell in our tests, it told rightly whether a magnet has a net moment or is an antiferromagnet in 4 of 7, gave moments to 7 of 18 that have no magnetic order, and made weak magnets' moments several times too large. Its competing phases and elements may have used any of our builds. Put on one zero, their energies agreed within 0.13 meV per atom in nine of ten, but about one magnetic run in fifty ended in another state."}, "notes": ["The moments are spins alone, and a site's is that within a sphere whose radius is about 0.4 of its atom's shortest bond.", "A label such as Ti1 counts that element's sites, in the structure's order.", "The values with spin–orbit coupling rest on a further run, with no atom moved and the spins started along c. All the others leave it out.", "r²SCAN can give a metal moments that are too large, or that the real one lacks, and can choose the wrong order."], "caution": "Some of these results are doubtful; see the notes after them.", "structure": {"cell": {"a": 3.626, "b": 13.944, "c": 4.416}, "sites": [["Ti", "4c", 0, 0.0697, 0.25], ["Ti", "4c", 0, 0.739, 0.25], ["Sn", "4c", 0, 0.3979, 0.25]], "relaxed_in": "r²SCAN", "starting_structure": "a calculated one from the Open Quantum Materials Database"}, "values": {"magnetic_order": "ferrimagnetic", "kind_of_order_is_decided_in_this_method": true, "net_moment_μB_per_formula_unit": 0.06, "magnetisation_T": 0.013, "site_moments_μB": {"Ti1": 0.78, "Ti2": -0.71}, "spin_polarisation_at_fermi_level_percent": -37, "with_spin_orbit": {"sizes_of_spin_moments_μB": {"Ti": 0.74}}, "without_it_on_the_same_k_points": {"sizes_of_spin_moments_μB": {"Ti": 0.74}}, "list_of_orders": [{"order": "the ground state's order (spins opposed in none of the Ti2–Ti2 pairs at 2.87 Å, none of the Ti1–Ti1 pairs at 2.94 Å, all of the Ti1–Ti2 pairs at 2.98 Å, all at 3.46 Å and none of the Ti1–Ti1 pairs at 5.78 Å)", "energy_meV_per_magnetic_atom": 0}, {"order": "spins opposed in half of the Ti2–Ti2 pairs at 2.87 Å, none of the Ti1–Ti1 pairs at 2.94 Å, half of the Ti1–Ti2 pairs at 2.98 Å, all at 3.46 Å and half of the Ti1–Ti1 pairs at 5.78 Å", "energy_meV_per_magnetic_atom": 5.1}, {"order": "spins opposed in half of the Ti2–Ti2 pairs at 2.87 Å, half of the Ti1–Ti1 pairs at 2.94 Å, all of the Ti1–Ti2 pairs at 2.98 Å, half at 3.46 Å and half of the Ti1–Ti1 pairs at 5.78 Å", "energy_meV_per_magnetic_atom": 19.6}]}, "ground_state": {"method": "r²SCAN", "program": "dft", "energy_above_hull_meV_per_atom": 26}, "notes_on_the_results": {"notes": ["By their coarse meshes of k-points, the list's energies can be several meV off.", "The polarisation is averaged over about 0.1 eV, and is negative since it favours the minority spin.", "The crystal lies 26 meV per atom above another structure of this formula, a measured one (COD 1527932) in space group P6_3/mmc.", "Spins are parallel out to 2.94 Å, and opposed in all of the Ti1–Ti2 pairs at 2.98 Å and in all at 3.46 Å.", "No state is clearly lower than this one, of those found from 21 collinear starts. The list's distances and energies, per Ti, are from rougher runs with fewer k-points, on the structure relaxed from parallel spins. Some spins of a parallel start turned over by themselves, so there is no relaxed parallel state to compare with. The list leaves out further states, from +24 up."]}}